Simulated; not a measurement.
{"formula": "Y4Pt3Cu", "space_group": "Pmm2", "property": "electric field gradients and quadrupole couplings", "method": {"name": "r²SCAN", "program": "dft", "known_error": "These runs use's own PAW data, which differ from the ground state's."}, "notes": ["The gradients are for atoms at rest. Vzz is the tensor's principal value of largest size. A coupling is the size of eQVzz/h, for the isotope's tabulated quadrupole moment Q (Stone, IAEA, INDC(NDS)-0833, 2021). A site's number counts its element's sites in the structure's order.", "Spin–orbit coupling is left out, which can move the gradients at and beside Pt. In our tests it moved some heavy elements' by next to nothing, and Bi's in Bi₂Se₃ by over half.", "The remaining notes are on the crystal's structure and ground state.", "The crystal lies 9 meV per atom above another structure of this formula, one built by analogy with a form of Tb₄Pt₃Cu, in space group Pm."], "caution": "Some of these results are doubtful; see the notes after them.", "structure": {"cell": {"a": 3.804, "b": 4.423, "c": 10.486}, "sites": [["Y", "1a", 0, 0, 0], ["Y", "1b", 0, 0.5, 0.2787], ["Y", "1c", 0.5, 0, 0.4986], ["Y", "1d", 0.5, 0.5, 0.7736], ["Pt", "1a", 0, 0, 0.7277], ["Pt", "1b", 0, 0.5, 0.55], ["Pt", "1c", 0.5, 0, 0.2123], ["Cu", "1d", 0.5, 0.5, 0.0634]], "relaxed_in": "r²SCAN", "starting_structure": "a calculated one from the Alexandria database"}, "values": {"sites": {"Y1": {"Vzz_1e21_V_per_m2": -3.14, "asymmetry": 0.53}, "Y2": {"Vzz_1e21_V_per_m2": 1.93, "asymmetry": 0.19}, "Y3": {"Vzz_1e21_V_per_m2": 1.99, "asymmetry": 0.02}, "Y4": {"Vzz_1e21_V_per_m2": 4.24, "asymmetry": 0.06}, "Pt1": {"Vzz_1e21_V_per_m2": -12.4, "asymmetry": 0.82, "Vzz_axis": "along b"}, "Pt2": {"Vzz_1e21_V_per_m2": -13.4, "asymmetry": 0.76, "Vzz_axis": "along b"}, "Pt3": {"Vzz_1e21_V_per_m2": -19.5, "asymmetry": 0.77, "Vzz_axis": "along b"}, "Cu": {"Vzz_1e21_V_per_m2": -4.2, "asymmetry": 0.75, "isotope": "63Cu", "quadrupole_coupling_size_MHz": 22.3, "highest_NQR_line_MHz": 12.2}}}, "ground_state": {"method": "r²SCAN", "program": "dft", "energy_above_hull_meV_per_atom": 9, "magnetic_order": "none"}, "notes_on_the_results": {"notes": ["By Löwdin's projections in the DFT code, Pt1's d orbitals hold 9.06 electrons, and dxy + dx²−y² − (dxz + dyz)/2 − dz² is +0.02, with z along the axis of Vzz; Pt2's d orbitals hold 9.06 electrons, and dxy + dx²−y² − (dxz + dyz)/2 − dz² is +0.02, with z along the axis of Vzz; Pt3's d orbitals hold 9.08 electrons, and dxy + dx²−y² − (dxz + dyz)/2 − dz² is +0.01, with z along the axis of Vzz. These counts move charge from anions to cations, so they compare only between sites with like neighbours, and to about 0.03 electron. A positive imbalance makes Vzz more positive, but uneven p orbitals, which aren't counted, often outweigh it.", "The gradient at Pt1, Pt2 and Pt3 is what is left of large parts that cancel.", "At Y1, Y2, Y3, Y4 and Cu, a coarser mesh of k-points may change the gradient by up to a quarter, or by 0.04 × 10²¹ V/m² where it is small.", "We haven't compared a gradient at Pt1, Pt2 and Pt3 with measurement, so the known error doesn't cover it.", "Where the asymmetry is near 1, Vzz's sign and axis say little."]}, "run_times": {"this_property": ["r²SCAN single point with electric field gradients (8 atoms, 2,240 k-points): 3.1 min on 4 vCPUs (Intel Xeon).", "r²SCAN single point with electric field gradients on a coarser k-mesh as a check (8 atoms, 1,080 k-points): 2.3 min on 4 vCPUs (Intel Xeon).", "r²SCAN single point (8 atoms, 528 k-points): 34 s on 4 vCPUs (AMD EPYC).", "Together these used 24 vCPU-minutes."]}}